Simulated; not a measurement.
{"material": "amorphous SiO₂/largely crystalline HfO₂ with an oxide layer of 50% Dy and 50% In, at 3.6×10¹⁴ cations/cm²", "family": "thinner and thicker dipole layers between amorphous silica and largely crystalline hafnia", "design": {"dopant": "Dy", "codopant": "In", "share": 50, "cations": 4}, "added_cations_1e14_per_cm2": {"Dy": 1.81, "In": 1.81}, "method": "Learned potentials made this structure. NEP89 quenched the two films, and PET-MAD relaxed them, and then, with every mass set to 25 u, melted the middle of the stack at 5000 K, held it at 3200 K for 4.5 ps, cooled it to 1400 K in 9 ps and then to 100 K, and relaxed it. r²SCAN in our DFT code at 500 eV (PAW, Γ point, dipole correction) then relaxed it for up to 12 steps, towards 0.12 eV/Å. Atoms tagged 0 stayed where the potentials put them, and those tagged 2 moved as one body. The undoped stacks' and crystalline oxides' values were calculated beforehand in our DFT code, with the same PAW files. A threshold shift is the vacuum step of a blank, which is the same stack with a layer of HfO₂, less this stack's. The learned potential is poor for open 4f shells, so it melted Y in place of Dy, and only the DFT relaxation tells the two apart. There Dy is trivalent, with its 4f electrons held in the core, so their levels are left out of the gap. The blank's layer has as many cations as this one. What HSE06 adds to the blank is taken from a blank with eight. No cell was tested for whether bonds still join the silica to the hafnia.", "check_against_measurements": "At this dose the method failed its check. With La, Al and Y, mean shifts from the blank were 0.165 V off, where predicting no shift gives 0.166, though the three came out in the measured order. From the stack with no layer, which wasn't the check's zero, they were 0.05 V off. The measured values were interpolated or scaled from other doses, and the other elements and quantities are unchecked at this one. Measured with Dy alone, in other stacks: about −0.25 V from a 1 nm cap, of which an unknown share reached the interface (Van Elshocht et al., Journal of Vacuum Science and Technology B 27, 209, 2009). No measured shift was compared for In.", "limits": "There is no silicon channel, gate metal or fixed charge, and the layer was put at the interface by hand. The potentials have no explicit long-range electrostatics. PET-MAD's energies favour large dipoles more than r²SCAN's do, so it probably exaggerates differences between layers. The slab's free faces can set its gap. The melt's height is fixed by an assumed volume for each oxide, which the added thickness mostly repeats.", "note": "This is one small glass. Its step scatters from glass to glass by 0.6 to 1.2 V, depending on the layer, so only the mean of many is a prediction. A state's shares are as our DFT code divides it among the atoms, and another division would give other shares.", "caution": "Some of these results are doubtful; see the notes after them.", "zero_of_the_shifts": "The blank only adds HfO₂ to HfO₂, which should shift nothing, yet its vacuum step lies 0.21 ± 0.05 V from that of the stack with no layer, for an unknown cause. So the zero of these shifts is unsure by about that much, and those from the blank were mostly more negative than the measured ones. This layer's mean shift is negative from the blank and positive from the stack with no layer, so the calculation doesn't show which way it moves a threshold.", "threshold_shift_of_all_cells_V": {"mean": -0.118, "standard_error": 0.064, "cells": 128, "mean_from_the_stack_with_no_layer": 0.095}, "r2SCAN": {"vacuum_step_hafnia_less_silica_eV": -1.185, "slab_gap_eV": 4.479, "highest_filled_state_shares": {"Si": 0.0, "O": 0.95, "Hf": 0.04, "In": 0.0, "Dy": 0.01}, "lowest_empty_state_shares": {"Si": 0.01, "O": 0.45, "Hf": 0.46, "In": 0.07, "Dy": 0.01}, "threshold_shift_V": -0.047, "largest_force_left_eV_per_angstrom": 0.105, "dopants": {"Dy": {"effective_coordination_number": 6.26, "oxygen_bond_angstrom": 2.281, "share_of_its_oxygens_on_Si": 0.43, "share_of_its_oxygens_on_Hf": 0.79}, "In": {"effective_coordination_number": 4.42, "oxygen_bond_angstrom": 2.097, "share_of_its_oxygens_on_Si": 0.44, "share_of_its_oxygens_on_Hf": 0.56}}, "Si_O_Si_bridges": 41, "oxygens_on_one_Si": 14, "O_O_bonds": 0}, "structure_from_the_learned_potentials": {"cell_angstrom": [10.5, 10.5, 28.0], "elements": "Si Si O O Si O Si O Si Si O O O O O O Si O O Si O O Si O O O O O Si O O O O Si O O Si Si O O Si O Si Si O O Si Si O O O O O O Si O O O O O O O Si O O Si O Si Si O O Si O O O Hf Hf O Hf Hf O Hf Hf O O O O O O Hf O O O O O O O O O Hf Hf O O O Hf Hf O O O Hf O O O O Hf O Hf O O Hf Hf O Hf Hf Hf Hf O O O O O Hf O Hf O O O O O Hf O O O Hf In Dy In O O Dy O O O O", "tags": "1010111100011110001000011011000000011001111000111010100111000110000100011122122211121221221112212221211211121222212111221211212111222211212111221111111111", "positions_angstrom": [[10.091, 3.737, 15.7], [3.743, 7.962, 6.238], [9.134, 7.188, 14.925], [6.683, 7.696, 8.133], [8.588, 5.878, 14.202], [1.276, 7.718, 9.642], [7.532, 10.492, 11.443], [2.715, 5.604, 9.285], [7.82, 4.75, 7.291], [2.595, 2.684, 7.567], [5.491, 1.182, 6.404], [2.552, 0.156, 13.068], [3.967, 5.042, 12.918], [7.59, 0.873, 12.803], [6.029, 10.434, 10.78], [7.615, 5.301, 8.809], [2.109, 6.927, 8.547], [10.08, 1.79, 8.404], [6.658, 6.857, 10.571], [6.416, 6.373, 9.017], [4.412, 10.348, 8.366], [3.906, 3.559, 7.886], [4.159, 0.345, 6.83], [8.594, 0.775, 10.478], [7.802, 8.934, 11.85], [9.396, 4.462, 7.128], [3.868, 2.389, 15.042], [3.787, 1.116, 10.525], [6.806, 7.455, 6.521], [1.114, 6.364, 7.415], [6.284, 1.548, 8.901], [2.072, 2.208, 9.004], [2.573, 7.153, 5.386], [4.028, 4.717, 9.007], [5.128, 5.672, 8.354], [2.614, 3.076, 11.632], [10.274, 8.315, 9.575], [6.64, 1.864, 7.335], [7.368, 5.939, 6.266], [0.695, 2.602, 15.404], [7.173, 0.617, 14.348], [9.615, 4.597, 14.396], [10.1, 0.917, 9.857], [9.496, 8.738, 6.593], [3.752, 9.564, 5.938], [1.523, 3.654, 6.894], [2.238, 9.566, 14.225], [2.296, 1.893, 10.562], [4.608, 4.18, 10.419], [0.493, 5.216, 5.198], [8.199, 6.308, 12.656], [6.892, 3.44, 7.058], [8.177, 10.073, 15.123], [9.544, 8.254, 8.154], [1.056, 6.641, 5.823], [9.368, 7.438, 10.578], [0.048, 9.878, 9.763], [0.747, 1.473, 10.888], [3.296, 7.754, 7.802], [2.926, 1.389, 6.677], [8.011, 1.134, 6.938], [8.518, 5.774, 18.31], [4.061, 3.788, 11.902], [10.473, 7.84, 5.641], [5.292, 7.533, 5.905], [9.605, 1.288, 6.91], [10.063, 10.273, 6.528], [5.107, 0.637, 9.634], [0.107, 3.94, 6.19], [7.954, 8.522, 6.051], [10.096, 2.412, 5.801], [7.981, 7.361, 11.427], [5.438, 2.336, 19.133], [3.271, 5.83, 18.794], [1.866, 4.076, 20.985], [8.586, 0.575, 22.367], [3.394, 6.348, 14.376], [4.585, 7.58, 20.792], [3.339, 0.577, 22.376], [6.0, 2.326, 21.266], [2.931, 3.735, 17.387], [9.756, 8.894, 15.672], [2.401, 2.084, 16.284], [9.837, 4.079, 20.781], [5.96, 3.922, 17.115], [9.836, 0.578, 20.785], [4.635, 2.33, 22.743], [5.757, 5.806, 19.099], [4.585, 0.581, 20.789], [0.753, 5.827, 21.267], [3.243, 9.234, 18.98], [7.249, 5.379, 14.982], [0.157, 10.437, 16.908], [9.834, 7.578, 20.782], [1.866, 7.579, 20.987], [2.664, 0.922, 17.934], [9.884, 2.33, 22.741], [7.444, 9.328, 22.791], [7.443, 5.823, 22.796], [4.429, 7.547, 18.621], [6.0, 9.327, 21.269], [3.006, 7.653, 17.053], [5.532, 0.771, 17.133], [2.193, 2.327, 22.802], [9.728, 7.419, 18.657], [1.909, 9.371, 17.472], [0.358, 9.348, 19.157], [2.194, 9.328, 22.801], [5.74, 7.572, 17.08], [3.338, 7.577, 22.378], [7.115, 0.577, 20.975], [4.585, 4.084, 20.791], [1.865, 0.577, 20.988], [8.557, 8.38, 17.39], [0.752, 2.327, 21.27], [8.063, 0.438, 17.826], [7.083, 2.185, 17.422], [0.539, 7.669, 17.103], [9.884, 9.323, 22.741], [8.589, 7.573, 22.368], [9.835, 0.67, 18.632], [7.442, 2.324, 22.79], [4.447, 0.454, 18.762], [1.867, 5.862, 17.279], [0.752, 9.326, 21.27], [9.634, 4.022, 18.634], [7.116, 4.077, 20.976], [7.016, 2.023, 15.17], [8.87, 3.184, 16.675], [0.688, 9.132, 14.34], [7.112, 7.575, 20.983], [3.338, 4.077, 22.378], [9.884, 5.824, 22.738], [8.588, 4.074, 22.366], [0.22, 4.639, 16.928], [0.391, 2.355, 19.037], [4.635, 5.828, 22.753], [2.597, 10.303, 15.685], [2.192, 5.828, 22.798], [4.525, 4.194, 18.634], [0.53, 5.816, 19.109], [8.229, 2.657, 19.021], [4.637, 9.33, 22.747], [5.998, 5.825, 21.274], [4.304, 1.005, 13.489], [5.57, 3.836, 14.726], [6.856, 5.876, 17.028], [5.749, 10.33, 14.355], [5.758, 9.334, 19.092], [6.702, 9.446, 16.864], [1.862, 5.711, 15.285], [4.675, 5.621, 15.576], [3.201, 8.277, 14.028], [5.102, 2.769, 12.645]]}, "structure_after_r2SCAN": {"cell_angstrom": [10.5, 10.5, 28.0], "elements": "Si Si O O Si O Si O Si Si O O O O O O Si O O Si O O Si O O O O O Si O O O O Si O O Si Si O O Si O Si Si O O Si Si O O O O O O Si O O O O O O O Si O O Si O Si Si O O Si O O O Hf Hf O Hf Hf O Hf Hf O O O O O O Hf O O O O O O O O O Hf Hf O O O Hf Hf O O O Hf O O O O Hf O Hf O O Hf Hf O Hf Hf Hf Hf O O O O O Hf O Hf O O O O O Hf O O O Hf In Dy In O O Dy O O O O", "tags": "1010111100011110001000011011000000011001111000111010100111000110000100011122122211121221221112212221211211121222212111221211212111222211212111221111111111", "positions_angstrom": [[9.802, 3.924, 15.613], [3.743, 7.962, 6.238], [8.929, 7.384, 14.797], [6.683, 7.696, 8.133], [8.362, 6.052, 14.14], [1.26, 7.704, 9.648], [7.472, 10.548, 11.419], [2.714, 5.604, 9.282], [7.82, 4.75, 7.291], [2.595, 2.684, 7.567], [5.491, 1.182, 6.404], [2.352, 0.376, 12.943], [3.82, 5.163, 12.843], [7.434, 1.031, 12.705], [5.993, 10.411, 10.737], [7.615, 5.301, 8.809], [2.109, 6.927, 8.547], [10.08, 1.79, 8.404], [6.604, 6.93, 10.54], [6.416, 6.373, 9.017], [4.412, 10.348, 8.366], [3.906, 3.559, 7.886], [4.159, 0.345, 6.83], [8.585, 0.754, 10.457], [7.742, 9.01, 11.891], [9.396, 4.462, 7.128], [3.596, 2.652, 14.935], [3.775, 1.155, 10.526], [6.806, 7.455, 6.521], [1.114, 6.364, 7.415], [6.284, 1.548, 8.901], [2.072, 2.208, 9.004], [2.573, 7.153, 5.386], [4.028, 4.717, 9.007], [5.128, 5.672, 8.354], [2.553, 3.136, 11.589], [10.274, 8.343, 9.572], [6.64, 1.864, 7.335], [7.368, 5.939, 6.266], [0.417, 2.818, 15.292], [6.973, 0.872, 14.246], [9.336, 4.747, 14.299], [10.089, 0.924, 9.851], [9.496, 8.738, 6.593], [3.752, 9.564, 5.938], [1.523, 3.654, 6.894], [1.969, 9.796, 14.094], [2.264, 1.904, 10.568], [4.609, 4.207, 10.416], [0.493, 5.216, 5.198], [8.05, 6.376, 12.578], [6.892, 3.44, 7.058], [7.96, 10.34, 15.028], [9.544, 8.254, 8.154], [1.056, 6.641, 5.823], [9.317, 7.537, 10.584], [0.089, 9.902, 9.724], [0.709, 1.506, 10.883], [3.296, 7.754, 7.802], [2.926, 1.389, 6.677], [8.011, 1.134, 6.938], [8.166, 6.043, 18.183], [3.976, 3.878, 11.871], [10.473, 7.84, 5.641], [5.292, 7.533, 5.905], [9.605, 1.288, 6.91], [10.063, 10.273, 6.528], [5.084, 0.655, 9.627], [0.107, 3.94, 6.19], [7.954, 8.522, 6.051], [10.096, 2.412, 5.801], [7.909, 7.462, 11.394], [5.078, 2.624, 18.998], [2.92, 6.11, 18.63], [1.459, 4.379, 20.844], [8.178, 0.878, 22.226], [3.115, 6.548, 14.204], [4.177, 7.884, 20.65], [2.932, 0.88, 22.235], [5.593, 2.63, 21.125], [2.617, 3.991, 17.25], [9.473, 9.122, 15.535], [2.121, 2.345, 16.162], [9.429, 4.382, 20.64], [5.65, 4.2, 16.991], [9.428, 0.881, 20.643], [4.228, 2.633, 22.602], [5.39, 6.105, 18.958], [4.178, 0.884, 20.648], [0.345, 6.13, 21.125], [2.879, 9.526, 18.861], [6.999, 5.627, 14.916], [-0.184, 10.702, 16.772], [9.427, 7.881, 20.64], [1.458, 7.882, 20.845], [2.306, 1.192, 17.81], [9.476, 2.633, 22.6], [7.036, 9.631, 22.649], [7.035, 6.126, 22.654], [4.064, 7.847, 18.479], [5.593, 9.63, 21.127], [2.652, 7.948, 16.923], [5.171, 1.068, 16.993], [1.785, 2.63, 22.661], [9.363, 7.707, 18.517], [1.569, 9.66, 17.35], [-0.025, 9.635, 19.018], [1.786, 9.631, 22.66], [5.38, 7.88, 16.952], [2.93, 7.88, 22.237], [6.707, 0.88, 20.834], [4.178, 4.388, 20.65], [1.458, 0.88, 20.847], [8.187, 8.608, 17.214], [0.345, 2.63, 21.129], [7.699, 0.689, 17.718], [6.742, 2.452, 17.32], [0.197, 7.945, 16.977], [9.477, 9.626, 22.6], [8.182, 7.877, 22.226], [9.478, 0.967, 18.483], [7.034, 2.628, 22.648], [4.098, 0.737, 18.626], [1.522, 6.155, 17.129], [0.344, 9.629, 21.128], [9.28, 4.302, 18.507], [6.708, 4.38, 20.835], [6.759, 2.272, 15.053], [8.599, 3.357, 16.591], [0.412, 9.4, 14.208], [6.704, 7.878, 20.842], [2.93, 4.38, 22.236], [9.476, 6.128, 22.597], [8.181, 4.378, 22.224], [-0.106, 4.897, 16.799], [0.043, 2.649, 18.909], [4.227, 6.131, 22.612], [2.316, 10.549, 15.551], [1.784, 6.131, 22.656], [4.181, 4.48, 18.494], [0.161, 6.117, 18.968], [7.873, 2.93, 18.912], [4.229, 9.633, 22.606], [5.59, 6.128, 21.133], [4.092, 1.189, 13.503], [5.314, 4.099, 14.639], [6.509, 6.194, 16.91], [5.57, 10.538, 14.322], [5.39, 9.629, 18.945], [6.355, 9.741, 16.672], [1.588, 5.952, 15.145], [4.386, 5.91, 15.449], [2.906, 8.486, 13.895], [5.005, 2.895, 12.652]]}, "notes_on_the_results": {"known_limit": "Where our DFT code holds a lanthanide's 4f shell in the core, it uses pslibrary's PAW files with an added f projector. That projector was set by agreement with VASP, so a repeat in VASP isn't wholly independent. "}, "run_times": ["melt and quench of 2 cells with the learned potential PET-MAD, 64 runs (154 atoms): 1,740 to 5,097 s each on 4 vCPUs (AMD EPYC, Intel Xeon).", "r²SCAN relaxation in our DFT code, 128 runs (154 atoms): 79 to 1,364 s each on 16 vCPUs (AMD EPYC, Intel Xeon).", "HSE06 single point in our DFT code, 4 runs (154 atoms): 399 to 471 s each on 16 vCPUs (AMD EPYC)."]}